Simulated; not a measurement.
{"formula": "Mn3Fe2W(PO4)6", "space_group": "P1", "property": "refractive index and optical absorption", "method": {"name": "r²SCAN+U by independent particles, moved to HSE06's gap, without excitons, local fields, phonons or spin–orbit coupling", "program": "dft", "known_error": "We have no test on magnets, and in our tests on 54 other crystals with direct gaps over 1.2 eV, it missed the refractive index measured below the gap by 3% on average."}, "notes": ["The onsets share the error of HSE06's gap. In our tests on 44 magnetic insulators of 3d metals, HSE06 missed the measured gap, mostly an edge of absorption, by 0.7 eV on average, and was usually too wide.", "Coordinates of k are in the reciprocal axes of the conventional cell.", "The remaining notes are on the crystal's structure and ground state.", "In our tests on oxides, the gap in r²SCAN with a U missed measured ones by 0.5 eV on average, and was about as often too wide as too narrow.", "r²SCAN+U can choose the wrong magnetic order, or give one to a crystal that really has none.", "With a U, an order of the d orbitals can distort a crystal far more than it really does."], "caution": "Some of these results are doubtful; see the notes after them.", "values": {"refractive_index_at_long_wavelengths": 1.96, "electronic_permittivity": 3.83, "refractive_index_at_589_nm": 1.76, "refractive_index_at_589_nm_by_polarisation": {"at 39° from c": 1.58, "at 38° from a": 1.66, "nearly perpendicular to the ac plane": 2.0}, "birefringence_at_long_wavelengths": 0.18, "birefringence_at_589_nm": 0.43, "abbe_number": null, "onset_of_direct_absorption_at_1_per_μm_eV": 1.63, "onset_above_band_gap_eV": 0.0, "onset_of_direct_absorption_at_10_per_μm_eV": 1.72, "direct_absorption_at_589_nm_per_μm": 4.1, "efficiency_of_an_ideal_solar_cell_0.5_μm_thick_by_direct_absorption_percent": 29.5}, "structure": {"cell": {"a": 8.405, "b": 8.583, "c": 8.644, "alpha": 60.32, "beta": 89.89, "gamma": 61.1}, "sites": [["Mn", "1a", 0, 0, 0], ["Mn", "1a", 0.2106, 0.4035, 0.7912], ["Mn", "1a", 0.7026, 0.4088, 0.2891], ["Fe", "1a", 0.3589, 0.6745, 0.6523], ["Fe", "1a", 0.8511, 0.6956, 0.1475], ["W", "1a", 0.4995, 0.9893, 0.4997], ["P", "1a", 0.0971, 0.2245, 0.5878], ["P", "1a", 0.3007, 0.4945, 0.0942], ["P", "1a", 0.4008, 0.9005, 0.1909], ["P", "1a", 0.6126, 0.1881, 0.7055], ["P", "1a", 0.8068, 0.5045, 0.889], ["P", "1a", 0.9117, 0.904, 0.3893], ["O", "1a", 0.0509, 0.089, 0.7449], ["O", "1a", 0.1043, 0.7392, 0.5445], ["O", "1a", 0.1064, 0.6254, 0.109], ["O", "1a", 0.1784, 0.3274, 0.6313], ["O", "1a", 0.258, 0.0598, 0.5476], ["O", "1a", 0.2582, 0.8435, 0.192], ["O", "1a", 0.2806, 0.518, 0.9055], ["O", "1a", 0.3319, 0.1291, 0.045], ["O", "1a", 0.3864, 0.2489, 0.2648], ["O", "1a", 0.4425, 0.8612, 0.3948], ["O", "1a", 0.4445, 0.5406, 0.1186], ["O", "1a", 0.4514, 0.3582, 0.7285], ["O", "1a", 0.5309, 0.0924, 0.6354], ["O", "1a", 0.5975, 0.7001, 0.7303], ["O", "1a", 0.5996, 0.7468, 0.1927], ["O", "1a", 0.681, 0.2971, 0.5553], ["O", "1a", 0.743, 0.8948, 0.4765], ["O", "1a", 0.7605, 0.9904, 0.8962], ["O", "1a", 0.803, 0.5482, 0.0418], ["O", "1a", 0.8143, 0.3069, 0.9403], ["O", "1a", 0.8609, 0.1265, 0.3076], ["O", "1a", 0.9002, 0.8469, 0.2493], ["O", "1a", 0.9416, 0.4038, 0.3958], ["O", "1a", 0.9544, 0.5305, 0.799]], "relaxed_in": "r²SCAN+U (U = 1.7 eV on Mn, 2.5 eV on Fe and 3 eV on W)", "starting_structure": "a calculated one from the Materials Project"}, "ground_state": {"method": "r²SCAN+U", "program": "dft", "energy_above_hull_meV_per_atom": 86, "magnetic_order": "ferrimagnetic", "kind_of_order_is_decided_in_this_method": false}, "notes_on_the_results": {"notes": ["Every transition is moved up by 0.86 eV, which makes the least direct gap 1.63 eV, as in HSE06. That is also its band gap, to within 0.02 eV.", "The transition across r²SCAN+U's least direct gap, at a point near k = (−0.06, 0.28, 0.47), is weak: its Kane energy 2|p|²/m is 0.11 eV, as a mean over polarisations. No transition at that point up to 3.0 eV higher has a mean Kane energy of 1 eV. But absorption is strong just above that gap, so the transition across the least direct gap doesn't describe the edge.", "The polarisations' onsets lie close together: their spread, from where one reaches 1 per μm to where all do, is 0.07 eV.", "Up to 9 eV, the mean ε₂, smoothed by 0.1 eV, has peaks of 2.3 at 1.8 eV, 1.2 at 2.8 eV and 1.9 at 4.6 eV.", "Light of 589 nm lies above the direct gap, so the index there is the real part of a complex one, which we haven't tested and which can change fast with the wavelength. The mean index rises by 0.1118 from 656 to 486 nm, for an Abbe number of 6.8, which doesn't count, since the crystal absorbs at or near those wavelengths.", "Sunlight (AM1.5G) offers 24.7 mA/cm² above the band gap of 1.62 eV, of which a film 500 nm thick on a mirror, with no reflection at its front, absorbs 24.2. With only the radiative loss of a perfect absorber with that gap, a film's efficiency would be 29.5%. That is as uncertain as the absorption near the edge.", "The shift exceeds the gap that it corrects, so the strength of the absorption near the edge is uncertain. Where that absorption is strong, the index is uncertain too, even at long wavelengths. In a magnet one shift for all transitions is crude, and those within an ion's own shell, which colour many such crystals, are missing. If p, d or f levels of W form a band edge, spin–orbit coupling mixes them, which can brighten a weak or forbidden transition, though not one that parity forbids.", "The remaining notes are on the crystal's structure and ground state.", "The crystal's relaxation began in space group R3 with 36 atoms in the primitive cell, and didn't keep that symmetry.", "The magnetic order is undecided, since the lowest states are too close to rank with confidence."]}, "run_times": {"this_property": ["HSE06 single point with band energies (36 atoms, 3×3×3 k-mesh, bands at 8 k-points, spin-polarised): 2.2 min on 32 vCPUs (AMD EPYC).", "r²SCAN+U single point with independent-particle optics (36 atoms, 144 k-points, 72-point k-mesh for the optics, 269 bands, k·p interpolation between the k-points, spin-polarised): 6.8 min on 16 vCPUs (Intel Xeon).", "r²SCAN+U single point with independent-particle optics (36 atoms, 144 k-points, 1 k-point for the optics, 75 empty bands, spin-polarised): 13 min on 16 vCPUs (Intel Xeon).", "Together these used 6.4 vCPU-hours."]}}